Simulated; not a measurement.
{"material": "Eu on GaN(10-10)", "family": "contacts to nitride semiconductors", "design": {"semiconductor": "GaN", "face": "(10-10)", "contact": "Eu"}, "name": "Eu on GaN(10-10)", "semiconductor": "GaN", "semiconductor_face": "(10-10)", "contact": "Eu", "contact_structure": "bcc", "contact_space_group": "Im-3m", "spin": "collinear, started from parallel moments", "terminating_element": null, "segregated_element": null, "method": "Periodic cells of alternating semiconductor and contact, each with two interfaces and its own orientation of the contact, which takes the strain. The learned potential PET-MAD chose each cell's endings and arrangement. Our DFT code then relaxed all but the semiconductor's middle in r²SCAN (PAW, 480 eV). A barrier joins r²SCAN's Fermi level to the bulk's HSE06 band edges through the electrostatic potential in that middle, with spin–orbit coupling in the valence edge. It and the interface energy are means of the cell's two interfaces. The interface energy is against the bulk semiconductor and the strained contact, whose strain energy is r²SCAN's, at the chemical potentials given, which are in the middle of any range that is left free, and against the pure element for any added atoms. What any stress in that crystal adds to their difference is taken out. The comparison with measurements doesn't test that strain energy. The interface energy with no reservoir has each cell at the potentials that favour it least, of those that the two crystals allow. A relaxation has settled once its forces are under 0.12 eV/Å and the next step promises under 0.03 eV, or once they are under 0.35 eV/Å and two steps have gained under 0.03 eV.", "check_against_measurements": {"summary": "This method failed its comparison with measurements on such contacts. Against published electron barriers of 13 contacts on GaN and AlN, it was 1.16 eV off (root mean square), though studies of n-type and p-type layers differ by more than that among themselves. Within one study, the difference between two contacts was 1.00 eV off, which is worse than the 0.42 eV of predicting none. AlGaN₂, BN, most compounds and interface energies are unchecked. That comparison came before the search was made to favour stoichiometric faces, and a rerun of most of its cases was still worse than predicting none. The calculated gaps of GaN and AlN are 3.15 and 5.61 eV, against a measured 3.43 (Liu et al., MRS Proceedings) and 6.02 (Physical Review B 82, 075208, 2010). So these values are this method's, and aren't known to be a real contact's.", "properties": {}}, "notes": ["every interface is clean and at 0 K; the search lets the outer 3 to 4 Å of each crystal mix, which for a reactive metal can take up most or all of the contact, as that may be only 11 Å thick", "the search is short and can miss the lowest arrangement, and the barriers have no image lowering or band bending", "the k-mesh is shifted to leave out the zone's centre, so states at a band's very edge aren't sampled; a negative barrier means that the Fermi level lies in the band, and its size is rough", "VASP supplied the band edges' small steps from the k-mesh to the true extrema, and the spin–orbit shift", "the learned potential was given Sr in place of Eu", "in choosing the cells, any more or less N than a stoichiometric face has was priced at whichever end of the semiconductor's range of chemical potentials favours it least"], "caution": "Some of these results are doubtful; see the notes after them.", "electron_barrier_eV": 1.04, "hole_barrier_eV": 2.11, "hse06_band_gap_eV": 3.15, "interface_energy_J_per_m2": -0.36, "interface_energy_with_no_reservoir_J_per_m2": -0.36, "values_are": "means over the cells", "cells_without_a_result": 0, "barrier_standard_error_eV": 0.27, "barrier_standard_error_is": "from the 0.27 eV by which such a contact's cells usually scatter", "chemical_potentials_against_the_elements_eV": {"Ga": -0.65, "N": -0.65, "Eu": 0.0}, "cells": [{"contact_face": "(110)", "contact_strains_percent": [1.4, -6.6], "area_angstrom2": 66.2, "formula": "Eu24Ga65N65", "electron_barrier_eV": 1.04, "hole_barrier_eV": 2.11, "interface_energy_J_per_m2": -0.36, "rough_electron_barriers_at_the_semiconductors_upper_and_lower_faces_from_the_field_in_its_middle_eV": [1.12, 0.96], "k_mesh": [4, 4, 1], "largest_force_eV_per_angstrom": 0.185, "relaxation_settled": true, "thickest_mixed_layer_angstrom": 2.2, "contact_atoms": 24, "contact_atoms_over_3.6_angstrom_from_the_semiconductors": 8, "structure_from_the_learned_potential": {"lattice_angstrom": [[-6.377, 0.0, 0.0], [-3.188, -10.388, 0.0], [3.182, 2.257, 38.506]], "species": ["N", "Ga", "Eu", "Eu", "Eu", "Eu", "Ga", "Ga", "Ga", "N", "N", "N", "N", "Ga", "N", "Ga", "N", "N", "N", "Ga", "Ga", "Ga", "Ga", "N", "Ga", "N", "N", "Ga", "Ga", "N", "N", "N", "N", "N", "Ga", "Ga", "Ga", "Ga", "Ga", "N", "Ga", "N", "Ga", "N", "Ga", "N", "Ga", "N", "Ga", "N", "Ga", "N", "Ga", "N", "Ga", "N", "Ga", "N", "Ga", "N", "Ga", "N", "Ga", "N", "Ga", "N", "Ga", "N", "Ga", "N", "Ga", "N", "Ga", "N", "Ga", "N", "Ga", "N", "Ga", "N", "Ga", "N", "Ga", "N", "Ga", "N", "Ga", "N", "Ga", "N", "Ga", "N", "Ga", "N", "Ga", "N", "Ga", "N", "Ga", "N", "Ga", "N", "Ga", "Ga", "Ga", "N", "Ga", "N", "N", "N", "Ga", "Ga", "N", "N", "N", "N", "Ga", "Ga", "Ga", "N", "N", "Ga", "Ga", "Ga", "N", "N", "Ga", "Ga", "N", "N", "N", "Ga", "N", "Eu", "Eu", "Eu", "Eu", "Eu", "Ga", "Eu", "Eu", "Eu", "Eu", "Eu", "Eu", "Eu", "Eu", "Eu", "Eu", "Eu", "Eu", "Eu", "Eu", "Eu"], "cartesian_positions_angstrom": [[-1.981, -1.637, -14.182], [-6.116, -4.928, -12.732], [-6.549, -1.556, -12.283], [-3.168, -7.087, -12.127], [-3.183, -2.975, -12.153], [-6.398, -8.262, -12.012], [-4.79, -0.003, -10.29], [-4.876, -5.268, -10.242], [-7.861, -5.221, -10.228], [-1.616, -1.942, -10.173], [-4.79, -1.984, -10.21], [-4.775, -7.266, -10.153], [-7.953, -7.198, -10.146], [-1.606, -0.125, -9.695], [-3.189, -4.573, -9.368], [-6.343, -2.636, -9.236], [-6.419, -9.724, -9.201], [-6.364, -4.581, -9.175], [-3.154, -9.773, -9.169], [-3.243, -2.604, -9.193], [-3.173, -7.812, -9.163], [-6.372, -7.753, -9.112], [-3.186, -5.198, -7.425], [-6.378, -1.98, -7.383], [-6.375, -5.192, -7.336], [-3.195, -1.965, -7.37], [-3.185, -7.153, -7.356], [-6.348, -0.033, -7.3], [-3.223, -0.01, -7.304], [-6.373, -7.147, -7.309], [-1.611, -4.561, -6.464], [-4.763, -4.562, -6.462], [-4.784, -9.759, -6.448], [-7.975, -9.74, -6.412], [-1.594, -2.608, -6.446], [-4.788, -2.612, -6.436], [-4.771, -7.795, -6.42], [-7.977, -7.778, -6.413], [-1.599, -5.188, -4.598], [-7.973, -7.144, -4.594], [-4.776, -5.193, -4.598], [-4.781, -7.151, -4.599], [-7.971, -10.394, -4.569], [-4.784, -1.959, -4.61], [-4.783, -10.393, -4.587], [-1.595, -1.96, -4.614], [-3.188, -7.789, -3.682], [-3.188, -9.746, -3.682], [-6.377, -7.789, -3.682], [-6.377, -9.746, -3.682], [-6.377, -2.595, -3.682], [-6.377, -4.552, -3.682], [-3.188, -2.595, -3.682], [-3.188, -4.552, -3.682], [-6.377, -5.192, -1.841], [-6.377, -7.148, -1.841], [-3.188, -5.192, -1.841], [-3.188, -7.148, -1.841], [-6.377, -10.386, -1.841], [-3.188, -1.955, -1.841], [-3.188, -10.386, -1.841], [-6.377, -1.955, -1.841], [-7.971, -7.789, -0.92], [-7.971, -9.746, -0.92], [-4.783, -7.789, -0.92], [-4.783, -9.746, -0.92], [-4.783, -2.595, -0.92], [-4.783, -4.552, -0.92], [-1.594, -2.595, -0.92], [-1.594, -4.552, -0.92], [-4.783, -5.192, 0.92], [-4.783, -7.148, 0.92], [-1.594, -5.192, 0.92], [-7.971, -7.148, 0.92], [-4.783, -10.386, 0.92], [-1.594, -1.955, 0.92], [-7.971, -10.386, 0.92], [-4.783, -1.955, 0.92], [-6.377, -7.789, 1.841], [-6.377, -9.746, 1.841], [-3.188, -7.789, 1.841], [-3.188, -9.746, 1.841], [-3.188, -2.595, 1.841], [-3.188, -4.552, 1.841], [-6.377, -2.595, 1.841], [-6.377, -4.552, 1.841], [-3.188, -5.192, 3.682], [-3.188, -7.148, 3.682], [-6.377, -5.192, 3.682], [-6.377, -7.148, 3.682], [-3.188, -10.386, 3.682], [-6.377, -1.955, 3.682], [-6.377, -10.386, 3.682], [-3.188, -1.955, 3.682], [-4.783, -7.787, 4.594], [-4.783, -9.745, 4.602], [-7.97, -7.784, 4.609], [-7.971, -9.745, 4.602], [-1.593, -2.598, 4.576], [-1.594, -4.554, 4.61], [-4.782, -2.596, 4.593], [-4.783, -4.549, 4.608], [-4.784, -5.21, 6.437], [-7.972, -5.209, 6.441], [-4.781, 0.014, 6.43], [-1.593, -1.937, 6.41], [-1.594, 0.025, 6.436], [-4.787, -7.157, 6.422], [-4.782, -1.951, 6.448], [-7.972, -7.155, 6.463], [-3.158, -2.61, 7.301], [-6.404, -2.605, 7.305], [-6.379, -4.548, 7.369], [-3.189, -4.551, 7.369], [-3.179, -9.734, 7.361], [-6.384, -9.736, 7.364], [-3.202, -7.764, 7.397], [-6.368, -7.765, 7.404], [-6.37, -5.22, 9.187], [-3.124, -1.976, 9.164], [-6.434, -1.964, 9.17], [-6.362, 0.019, 9.164], [-3.202, -5.219, 9.191], [-3.194, 0.003, 9.163], [-3.299, -7.117, 9.197], [-6.293, -7.12, 9.208], [-4.779, -2.605, 9.799], [-4.792, -7.814, 10.189], [-4.777, -9.816, 10.164], [-4.784, -4.459, 10.216], [-1.596, -4.657, 10.25], [-1.59, -2.599, 10.271], [-7.966, -10.121, 10.339], [-8.004, -7.609, 10.812], [-6.418, -0.334, 12.083], [-6.329, -4.583, 12.229], [-6.286, -10.527, 12.09], [-3.205, -4.445, 12.23], [-4.72, -7.558, 13.172], [-4.73, -1.654, 15.607], [-7.908, -3.52, 16.148], [-4.738, -5.806, 16.004], [-7.946, -7.676, 14.926], [-4.74, -9.725, 15.907], [-4.733, -3.386, 19.293], [-7.922, -5.605, 19.465], [-4.745, -7.679, 19.523], [-7.94, -9.628, 18.798], [-7.928, -1.366, 19.579], [-4.453, -5.398, 22.673], [-7.552, -7.783, 23.102], [-4.061, -9.596, 23.11], [-4.329, -1.277, 23.11], [-7.723, -3.426, 23.049]]}, "structure_relaxed_in_r2scan": {"lattice_angstrom": [[-6.377, 0.0, 0.0], [-3.188, -10.388, 0.0], [3.329, 2.045, 36.847]], "species": ["N", "Ga", "Eu", "Eu", "Eu", "Eu", "Ga", "Ga", "Ga", "N", "N", "N", "N", "Ga", "N", "Ga", "N", "N", "N", "Ga", "Ga", "Ga", "Ga", "N", "Ga", "N", "N", "Ga", "Ga", "N", "N", "N", "N", "N", "Ga", "Ga", "Ga", "Ga", "Ga", "N", "Ga", "N", "Ga", "N", "Ga", "N", "Ga", "N", "Ga", "N", "Ga", "N", "Ga", "N", "Ga", "N", "Ga", "N", "Ga", "N", "Ga", "N", "Ga", "N", "Ga", "N", "Ga", "N", "Ga", "N", "Ga", "N", "Ga", "N", "Ga", "N", "Ga", "N", "Ga", "N", "Ga", "N", "Ga", "N", "Ga", "N", "Ga", "N", "Ga", "N", "Ga", "N", "Ga", "N", "Ga", "N", "Ga", "N", "Ga", "N", "Ga", "N", "Ga", "Ga", "Ga", "N", "Ga", "N", "N", "N", "Ga", "Ga", "N", "N", "N", "N", "Ga", "Ga", "Ga", "N", "N", "Ga", "Ga", "Ga", "N", "N", "Ga", "Ga", "N", "N", "N", "Ga", "N", "Eu", "Eu", "Eu", "Eu", "Eu", "Ga", "Eu", "Eu", "Eu", "Eu", "Eu", "Eu", "Eu", "Eu", "Eu", "Eu", "Eu", "Eu", "Eu", "Eu", "Eu"], "cartesian_positions_angstrom": [[-1.995, -1.707, -13.924], [-6.42, -4.985, -12.639], [-6.52, -1.672, -12.121], [-3.228, -7.392, -11.951], [-3.16, -3.06, -12.046], [-6.414, -8.296, -11.92], [-4.8, 0.004, -10.202], [-4.875, -5.249, -10.23], [-7.871, -5.22, -10.257], [-1.6, -1.963, -10.196], [-4.788, -1.991, -10.203], [-4.784, -7.225, -10.088], [-7.973, -7.215, -10.12], [-1.581, 0.083, -10.231], [-3.188, -4.539, -9.356], [-6.376, -2.62, -9.214], [-6.385, -9.727, -9.229], [-6.374, -4.581, -9.165], [-3.182, -9.772, -9.163], [-3.195, -2.543, -9.184], [-3.18, -7.836, -9.091], [-6.386, -7.766, -9.08], [-3.186, -5.175, -7.436], [-6.378, -1.976, -7.366], [-6.376, -5.184, -7.338], [-3.189, -1.947, -7.354], [-3.186, -7.128, -7.316], [-6.378, -0.027, -7.353], [-3.188, 0.009, -7.376], [-6.379, -7.138, -7.283], [-1.613, -4.549, -6.457], [-4.762, -4.551, -6.457], [-4.784, -9.747, -6.44], [-7.97, -9.749, -6.438], [-1.593, -2.597, -6.442], [-4.785, -2.598, -6.441], [-4.776, -7.792, -6.407], [-7.978, -7.794, -6.402], [-1.601, -5.187, -4.606], [-7.972, -7.143, -4.583], [-4.776, -5.188, -4.606], [-4.781, -7.144, -4.586], [-7.969, -10.39, -4.598], [-4.783, -1.957, -4.604], [-4.784, -10.389, -4.598], [-1.594, -1.956, -4.604], [-3.188, -7.789, -3.682], [-3.188, -9.746, -3.682], [-6.377, -7.789, -3.682], [-6.377, -9.746, -3.682], [-6.377, -2.595, -3.682], [-6.377, -4.552, -3.682], [-3.188, -2.595, -3.682], [-3.188, -4.552, -3.682], [-6.377, -5.192, -1.841], [-6.377, -7.148, -1.841], [-3.188, -5.192, -1.841], [-3.188, -7.148, -1.841], [-6.377, -10.386, -1.841], [-3.188, -1.955, -1.841], [-3.188, -10.386, -1.841], [-6.377, -1.955, -1.841], [-7.971, -7.789, -0.92], [-7.971, -9.746, -0.92], [-4.783, -7.789, -0.92], [-4.783, -9.746, -0.92], [-4.783, -2.595, -0.92], [-4.783, -4.552, -0.92], [-1.594, -2.595, -0.92], [-1.594, -4.552, -0.92], [-4.783, -5.192, 0.92], [-4.783, -7.148, 0.92], [-1.594, -5.192, 0.92], [-7.971, -7.148, 0.92], [-4.783, -10.386, 0.92], [-1.594, -1.955, 0.92], [-7.971, -10.386, 0.92], [-4.783, -1.955, 0.92], [-6.377, -7.789, 1.841], [-6.377, -9.746, 1.841], [-3.188, -7.789, 1.841], [-3.188, -9.746, 1.841], [-3.188, -2.595, 1.841], [-3.188, -4.552, 1.841], [-6.377, -2.595, 1.841], [-6.377, -4.552, 1.841], [-3.188, -5.192, 3.682], [-3.188, -7.148, 3.682], [-6.377, -5.192, 3.682], [-6.377, -7.148, 3.682], [-3.188, -10.386, 3.682], [-6.377, -1.955, 3.682], [-6.377, -10.386, 3.682], [-3.188, -1.955, 3.682], [-4.782, -7.788, 4.596], [-4.782, -9.744, 4.593], [-7.971, -7.781, 4.61], [-7.971, -9.739, 4.589], [-1.594, -2.595, 4.599], [-1.594, -4.55, 4.603], [-4.782, -2.594, 4.6], [-4.782, -4.547, 4.599], [-4.78, -5.198, 6.432], [-7.968, -5.195, 6.442], [-4.78, 0.008, 6.415], [-1.591, -1.948, 6.439], [-1.591, 0.006, 6.425], [-4.779, -7.145, 6.418], [-4.78, -1.948, 6.441], [-7.968, -7.143, 6.454], [-3.183, -2.596, 7.359], [-6.376, -2.597, 7.359], [-6.373, -4.545, 7.358], [-3.186, -4.544, 7.358], [-3.179, -9.725, 7.327], [-6.38, -9.725, 7.326], [-3.198, -7.764, 7.382], [-6.36, -7.764, 7.382], [-6.333, -5.203, 9.176], [-3.169, -1.95, 9.193], [-6.385, -1.952, 9.192], [-6.357, 0.021, 9.125], [-3.221, -5.203, 9.177], [-3.196, 0.022, 9.124], [-3.268, -7.131, 9.193], [-6.284, -7.131, 9.193], [-4.776, -2.49, 10.177], [-4.776, -7.815, 10.248], [-4.776, -9.825, 10.143], [-4.777, -4.509, 10.195], [-1.588, -4.666, 10.233], [-1.588, -2.532, 10.231], [-7.966, -9.951, 10.276], [-7.963, -7.563, 10.687], [-6.423, -0.259, 11.984], [-6.334, -4.389, 12.114], [-6.322, -10.663, 11.98], [-3.216, -4.395, 12.117], [-4.77, -7.498, 12.913], [-4.743, -1.597, 14.99], [-7.932, -3.385, 15.544], [-4.758, -5.752, 15.595], [-7.948, -7.617, 14.534], [-4.811, -9.594, 15.478], [-5.125, -3.407, 18.452], [-8.242, -5.736, 18.392], [-5.066, -7.773, 18.864], [-8.18, -9.742, 18.135], [-8.31, -1.36, 18.752], [-4.363, -5.272, 21.546], [-7.385, -7.909, 22.122], [-3.884, -9.677, 21.844], [-4.143, -1.356, 21.654], [-7.557, -3.523, 21.859]]}}], "notes_on_the_results": {"notes": ["a thin film of so reactive a metal may not keep the strain whose energy is taken out of the interface energy, and that strain energy is worth about 0.02 J/m², or 2% of a typical 1 J/m²", "in its cell the two crystals have mixed, so the interface isn't abrupt: the barrier there is that of the mixed layer found, and not of the contact's own crystal and face, and the interface energy includes the heat of that reaction, as far as this thin cell and short search let it go", "the learned potential has this contact's own cell up to 8% from r²SCAN's, so its choice of cells is less sure", "the learned potential has no spin; in r²SCAN the moments were started parallel, and some may have turned over; no other start was tried, though another order may lie lower, and the real crystal may be antiferromagnetic or nonmagnetic"]}, "run_times": ["structure search with the learned potential PET-MAD (154 atoms): 585 s on 16 vCPUs (AMD EPYC).", "r²SCAN relaxation in our DFT code (154 atoms): 2,669 s on 16 vCPUs (AMD EPYC).", "r²SCAN single point in our DFT code (154 atoms): 1,686 s on 60 vCPUs (AMD EPYC).", "r²SCAN relaxation of the bulk contact, strained and unstrained, in our DFT code (1 atoms): 28 s on 4 vCPUs (AMD EPYC)."]}